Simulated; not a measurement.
{"material": "amorphous SiO₂/largely crystalline HfO₂ with an oxide layer of 75% Al and 25% Ga", "family": "dipole layers between amorphous silica and largely crystalline hafnia", "design": {"dopant": "Ga", "codopant": "Al", "share": 75}, "added_cations_1e14_per_cm2": {"Al": 5.44, "Ga": 1.81}, "method": "Learned potentials made this structure. NEP89 quenched the two films, and PET-MAD relaxed them, and then, with every mass set to 25 u, melted the middle of the stack at 5000 K, held it at 3200 K for 4.5 ps, cooled it to 1400 K in 9 ps and then to 100 K, and relaxed it. r²SCAN at 500 eV (PAW, Γ point, dipole correction) then relaxed it for up to 12 steps, towards 0.12 eV/Å. Atoms tagged 0 stayed where the potentials put them, and those tagged 2 moved as one body. The undoped stacks' and crystalline oxides' values were calculated beforehand in the DFT code, with the same PAW files. A threshold shift is the vacuum step of a blank, which is the same stack with a layer of HfO₂, less this stack's.", "check_against_measurements": "This method missed its check: for six elements, differences between mean shifts were 0.32 V off, where 0.25 was allowed and predicting no change gives 0.44. That supports a large change's direction, and not its size. The other quantities are unchecked. Measured with Al alone, in other stacks: +40 mV for each 10¹⁴/cm² (Suarez-Segovia et al., IEEE Electron Device Letters), and +0.12 V for 0.56 nm of its oxide (Zheng et al., IEEE Transactions on Electron Devices, 2022). No measured shift was compared for Ga.", "limits": "There is no silicon channel, gate metal or fixed charge, and the layer was put at the interface by hand. The potentials have no explicit long-range electrostatics. PET-MAD's energies favour large dipoles more than r²SCAN's do, so it probably exaggerates differences between layers. The slab's free faces can set its gap. The melt's height is fixed by an assumed volume for each oxide, which the added thickness mostly repeats.", "note": "This is one small glass. Its step scatters from glass to glass by 0.6 to 1.2 V, depending on the layer, so only the mean of many is a prediction. A state's shares are as the DFT code divides it among the atoms, and another division would give other shares.", "zero_of_the_shifts": "The blank only adds HfO₂ to HfO₂, which should shift nothing, yet its vacuum step lies 0.26 ± 0.05 V from that of the stack with no layer, for an unknown cause. So the zero of these shifts is unsure by about that much, and those from the blank were mostly more negative than the measured ones.", "threshold_shift_of_all_cells_V": {"mean": 0.193, "standard_error": 0.076, "cells": 128, "mean_from_the_stack_with_no_layer": 0.458}, "r2SCAN": {"vacuum_step_hafnia_less_silica_eV": -1.374, "slab_gap_eV": 4.296, "highest_filled_state_shares": {"O": 0.94, "Si": 0.0, "Hf": 0.02, "Al": 0.02, "Ga": 0.02}, "lowest_empty_state_shares": {"O": 0.53, "Si": 0.06, "Hf": 0.12, "Al": 0.04, "Ga": 0.25}, "threshold_shift_V": -0.522, "largest_force_left_eV_per_angstrom": 0.06, "dopants": {"Al": {"effective_coordination_number": 4.28, "oxygen_bond_angstrom": 1.806, "share_of_its_oxygens_on_Si": 0.39, "share_of_its_oxygens_on_Hf": 0.65}, "Ga": {"effective_coordination_number": 3.74, "oxygen_bond_angstrom": 1.856, "share_of_its_oxygens_on_Si": 0.38, "share_of_its_oxygens_on_Hf": 0.5}}, "Si_O_Si_bridges": 43, "oxygens_on_one_Si": 10, "O_O_bonds": 0}, "structure_from_the_learned_potentials": {"cell_angstrom": [10.5, 10.5, 28.0], "elements": "O O O O Si Si O Si Si Si Si O O Si O O O O Si O O O Si O O O Si Si O Si Si Si Si O O O O Si O O O Si O Si O O O O Si O O O O O O Si Si O Si O O O O O Si O O O O Si O O Hf O O O O O O O O O O O O O O Hf O Hf O Hf O O Hf O O O O O Hf Hf O Hf O O O O O Hf O Hf Hf Hf O Hf O Hf O Hf O O O O O O Hf Hf Hf O Hf O O O Hf Hf Hf O O O O Hf Hf O Al O O Al Ga O O O O O Ga O Al O O Al O Al Al O", "tags": "11100110101111110100100100100100010101110111101110000011010011101010010111211112112221122211221212112121222222211222121212121112221211212112111211111111111111111111", "positions_angstrom": [[1.547, 4.522, 10.994], [1.065, 6.819, 12.722], [1.342, 4.332, 13.592], [1.158, 9.436, 7.133], [10.282, 9.322, 7.94], [7.584, 6.88, 11.286], [2.59, 10.283, 12.88], [3.871, 9.848, 6.448], [1.179, 3.501, 12.184], [7.702, 5.45, 6.399], [4.14, 0.131, 9.37], [4.724, 6.507, 11.24], [0.82, 6.809, 10.1], [0.141, 7.307, 11.493], [4.428, 7.185, 13.906], [10.14, 3.064, 12.032], [6.388, 6.367, 6.2], [2.99, 9.382, 15.495], [8.786, 3.986, 8.792], [4.925, 8.612, 6.278], [10.265, 4.611, 8.996], [4.45, 1.598, 8.769], [5.206, 7.167, 6.961], [8.362, 0.067, 10.813], [5.641, 7.363, 8.526], [8.546, 9.056, 5.36], [5.127, 6.211, 12.847], [4.771, 2.083, 7.256], [7.656, 3.997, 5.665], [1.091, 5.243, 9.636], [1.164, 9.407, 5.522], [3.706, 4.853, 7.856], [9.131, 0.048, 5.763], [4.795, 4.93, 9.063], [3.899, 6.18, 6.92], [8.273, 3.586, 10.277], [9.299, 10.493, 7.392], [8.574, 3.508, 11.898], [6.786, 9.744, 12.744], [7.237, 8.301, 10.66], [9.624, 7.906, 7.479], [9.928, 10.095, 10.88], [5.079, 4.661, 13.329], [6.908, 9.826, 11.105], [5.554, 10.222, 10.235], [0.422, 7.996, 5.114], [2.912, 0.266, 10.38], [6.942, 5.822, 10.289], [5.463, 6.224, 9.757], [3.931, 3.467, 7.024], [6.352, 2.299, 7.124], [4.395, 0.877, 6.213], [0.125, 0.099, 5.056], [2.744, 9.601, 5.263], [0.486, 0.692, 11.333], [2.086, 0.715, 11.704], [9.46, 7.758, 5.844], [10.263, 8.83, 11.84], [7.792, 2.586, 6.47], [8.871, 6.288, 5.623], [6.793, 6.711, 12.775], [7.588, 2.392, 12.531], [9.146, 6.636, 11.524], [8.246, 1.367, 5.48], [7.658, 9.524, 14.128], [8.867, 2.793, 7.681], [2.244, 2.301, 12.076], [2.251, 5.004, 8.555], [7.91, 5.144, 8.005], [1.087, 5.859, 14.014], [3.472, 9.816, 8.036], [10.436, 9.495, 9.484], [10.259, 0.978, 15.506], [0.366, 9.548, 18.86], [1.388, 9.454, 22.941], [8.661, 7.804, 17.16], [5.591, 5.89, 19.08], [8.34, 6.004, 19.176], [8.354, 9.501, 19.21], [6.63, 5.956, 22.944], [3.048, 9.307, 19.022], [2.754, 3.95, 17.459], [1.702, 7.704, 21.124], [9.446, 9.459, 22.891], [9.442, 5.964, 22.899], [9.335, 2.855, 15.042], [8.317, 2.416, 19.264], [5.483, 0.707, 22.512], [4.233, 4.214, 20.931], [8.075, 5.96, 21.422], [8.613, 0.408, 14.218], [4.532, 7.632, 18.764], [4.232, 0.707, 20.926], [6.958, 4.209, 21.128], [7.034, 5.876, 17.552], [6.957, 0.708, 21.128], [3.064, 5.95, 19.216], [4.188, 5.966, 22.889], [5.966, 0.696, 17.35], [8.364, 4.06, 17.356], [5.486, 4.208, 22.516], [4.514, 0.675, 18.814], [6.956, 7.708, 21.13], [4.389, 4.175, 18.8], [1.706, 0.707, 21.124], [9.485, 0.708, 20.938], [9.444, 2.458, 22.893], [6.631, 9.458, 22.944], [1.703, 4.21, 21.118], [2.82, 9.456, 21.408], [4.189, 9.459, 22.881], [9.709, 0.819, 18.833], [1.828, 9.668, 17.326], [0.24, 0.706, 22.519], [9.484, 4.21, 20.939], [5.482, 7.707, 22.516], [0.207, 4.682, 16.894], [0.241, 4.207, 22.52], [4.221, 1.644, 14.347], [0.238, 7.705, 22.522], [0.717, 1.014, 17.328], [1.387, 5.953, 22.942], [5.591, 9.398, 19.006], [1.387, 2.46, 22.935], [6.086, 7.636, 17.326], [3.115, 2.406, 19.377], [6.95, 2.468, 17.503], [2.823, 5.958, 21.411], [8.073, 9.458, 21.42], [4.19, 2.459, 22.88], [9.77, 4.271, 18.843], [6.631, 2.458, 22.94], [8.586, 8.099, 14.164], [6.829, 9.475, 15.47], [8.075, 2.458, 21.418], [9.859, 7.763, 18.84], [2.822, 2.459, 21.406], [5.583, 2.48, 19.026], [0.447, 2.653, 18.965], [9.485, 7.705, 20.938], [0.432, 5.967, 19.075], [1.841, 5.86, 17.5], [7.06, 9.46, 17.496], [4.232, 7.706, 20.928], [8.23, 6.219, 13.92], [1.477, 1.33, 14.825], [10.068, 6.074, 14.71], [9.28, 4.481, 15.82], [5.166, 3.092, 14.255], [3.476, 7.228, 17.021], [2.096, 6.373, 15.154], [0.782, 7.642, 17.193], [6.664, 2.637, 15.261], [7.813, 5.612, 15.524], [9.854, 7.9, 15.72], [0.158, 9.525, 15.697], [2.961, 0.453, 14.451], [5.786, 4.234, 17.24], [8.408, 4.746, 12.934], [7.938, 2.107, 14.193], [3.081, 0.889, 17.41], [1.994, 2.326, 17.972], [3.41, 7.654, 15.256], [8.566, 0.837, 17.141]]}, "structure_after_r2SCAN": {"cell_angstrom": [10.5, 10.5, 28.0], "elements": "O O O O Si Si O Si Si Si Si O O Si O O O O Si O O O Si O O O Si Si O Si Si Si Si O O O O Si O O O Si O Si O O O O Si O O O O O O Si Si O Si O O O O O Si O O O O Si O O Hf O O O O O O O O O O O O O O Hf O Hf O Hf O O Hf O O O O O Hf Hf O Hf O O O O O Hf O Hf Hf Hf O Hf O Hf O Hf O O O O O O Hf Hf Hf O Hf O O O Hf Hf Hf O O O O Hf Hf O Al O O Al Ga O O O O O Ga O Al O O Al O Al Al O", "tags": "11100110101111110100100100100100010101110111101110000011010011101010010111211112112221122211221212112121222222211222121212121112221211212112111211111111111111111111", "positions_angstrom": [[1.524, 4.51, 10.978], [1.007, 6.764, 12.653], [1.204, 4.247, 13.538], [1.158, 9.436, 7.133], [10.282, 9.322, 7.94], [7.544, 6.838, 11.222], [2.598, 10.223, 12.81], [3.871, 9.848, 6.448], [1.109, 3.444, 12.113], [7.702, 5.45, 6.399], [4.122, 0.13, 9.348], [4.656, 6.488, 11.174], [0.786, 6.803, 10.053], [0.077, 7.269, 11.439], [4.335, 7.093, 13.836], [10.079, 3.007, 11.906], [6.388, 6.367, 6.2], [2.847, 9.265, 15.378], [8.786, 3.986, 8.792], [4.925, 8.612, 6.278], [10.261, 4.588, 9.003], [4.45, 1.598, 8.769], [5.206, 7.167, 6.961], [8.325, 0.03, 10.768], [5.641, 7.363, 8.526], [8.546, 9.056, 5.36], [5.049, 6.15, 12.764], [4.771, 2.083, 7.256], [7.656, 3.997, 5.665], [1.084, 5.238, 9.622], [1.164, 9.407, 5.522], [3.706, 4.853, 7.856], [9.131, 0.048, 5.763], [4.802, 4.902, 9.038], [3.899, 6.18, 6.92], [8.199, 3.553, 10.22], [9.299, 10.493, 7.392], [8.505, 3.428, 11.822], [6.652, 9.653, 12.626], [7.257, 8.258, 10.573], [9.624, 7.906, 7.479], [9.887, 10.059, 10.867], [5.005, 4.594, 13.233], [6.873, 9.774, 11.011], [5.531, 10.173, 10.155], [0.422, 7.996, 5.114], [2.882, 0.266, 10.336], [6.896, 5.772, 10.251], [5.435, 6.208, 9.725], [3.931, 3.467, 7.024], [6.352, 2.299, 7.124], [4.395, 0.877, 6.213], [0.125, 0.099, 5.056], [2.744, 9.601, 5.263], [0.452, 0.629, 11.357], [2.061, 0.676, 11.668], [9.46, 7.758, 5.844], [10.162, 8.774, 11.814], [7.792, 2.586, 6.47], [8.871, 6.288, 5.623], [6.712, 6.65, 12.688], [7.519, 2.287, 12.397], [9.1, 6.558, 11.483], [8.246, 1.367, 5.48], [7.508, 9.403, 14.002], [8.867, 2.793, 7.681], [2.196, 2.267, 12.017], [2.251, 5.004, 8.555], [7.91, 5.144, 8.005], [0.948, 5.779, 13.919], [3.472, 9.816, 8.036], [10.443, 9.48, 9.483], [10.112, 0.854, 15.343], [0.159, 9.414, 18.674], [1.159, 9.3, 22.742], [8.482, 7.712, 16.979], [5.391, 5.717, 18.894], [8.134, 5.86, 18.971], [8.147, 9.348, 19.03], [6.402, 5.802, 22.745], [2.852, 9.187, 18.854], [2.54, 3.812, 17.266], [1.474, 7.55, 20.925], [9.217, 9.305, 22.692], [9.213, 5.809, 22.699], [9.19, 2.72, 14.881], [8.098, 2.253, 19.075], [5.254, 0.552, 22.313], [4.004, 4.059, 20.732], [7.846, 5.806, 21.223], [8.462, 0.272, 14.085], [4.356, 7.48, 18.605], [4.004, 0.552, 20.727], [6.729, 4.054, 20.929], [6.819, 5.707, 17.365], [6.728, 0.554, 20.929], [2.863, 5.8, 19.034], [3.96, 5.812, 22.69], [5.768, 0.541, 17.181], [8.16, 3.897, 17.18], [5.258, 4.054, 22.316], [4.308, 0.525, 18.624], [6.728, 7.554, 20.931], [4.177, 4.02, 18.602], [1.477, 0.552, 20.925], [9.256, 0.554, 20.739], [9.216, 2.304, 22.694], [6.403, 9.304, 22.745], [1.474, 4.056, 20.919], [2.592, 9.302, 21.209], [3.961, 9.305, 22.682], [9.508, 0.68, 18.649], [1.642, 9.539, 17.166], [0.011, 0.552, 22.32], [9.255, 4.056, 20.74], [5.253, 7.553, 22.317], [-0.005, 4.576, 16.723], [0.012, 4.053, 22.32], [4.047, 1.638, 14.344], [0.009, 7.551, 22.323], [0.532, 0.885, 17.168], [1.158, 5.799, 22.743], [5.395, 9.249, 18.83], [1.158, 2.306, 22.736], [5.898, 7.476, 17.151], [2.898, 2.253, 19.175], [6.756, 2.3, 17.337], [2.594, 5.804, 21.212], [7.844, 9.304, 21.221], [3.961, 2.304, 22.681], [9.57, 4.146, 18.661], [6.402, 2.303, 22.74], [8.45, 8.008, 14.035], [6.628, 9.344, 15.307], [7.846, 2.303, 21.219], [9.658, 7.627, 18.664], [2.593, 2.305, 21.207], [5.37, 2.34, 18.838], [0.239, 2.527, 18.776], [9.256, 7.551, 20.739], [0.234, 5.829, 18.91], [1.65, 5.731, 17.334], [6.864, 9.302, 17.327], [4.003, 7.552, 20.729], [8.131, 6.135, 13.804], [1.329, 1.207, 14.676], [9.929, 6.015, 14.574], [9.082, 4.331, 15.665], [5.028, 3.055, 14.203], [3.292, 7.116, 16.891], [1.965, 6.272, 15.054], [0.593, 7.508, 17.034], [6.538, 2.494, 15.122], [7.662, 5.493, 15.376], [9.71, 7.79, 15.576], [0.023, 9.405, 15.539], [2.856, 0.373, 14.408], [5.561, 4.076, 17.02], [8.316, 4.656, 12.848], [7.796, 1.963, 14.053], [2.893, 0.76, 17.202], [1.788, 2.194, 17.774], [3.272, 7.549, 15.143], [8.38, 0.682, 16.959]]}, "run_times": ["melt and quench of 2 cells with the learned potential PET-MAD, 64 runs (164 atoms): 2,020 to 6,448 s each on 4 vCPUs (AMD EPYC, Intel Xeon).", "r²SCAN relaxation, 128 runs (164 atoms): 102 to 666 s each on 16 vCPUs (AMD EPYC, Intel Xeon).", "HSE06 single point, 4 runs (164 atoms): 408 to 1,128 s each on 16 vCPUs (AMD EPYC, Intel Xeon)."]}